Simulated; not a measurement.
{"formula": "Y2WCoSi2C", "space_group": "Cm", "property": "relaxed structure and formation energy", "method": {"name": "r²SCAN", "program": "dft", "known_error": "On alloys and other crystals with few anions or none in our tests, it missed measured formation enthalpies by 0.05 eV per atom and volumes by 1.5% on average. Its competing phases and elements may have used any of our builds. Put on one zero, their energies agreed within 0.13 meV per atom in nine of ten, but about one magnetic run in fifty ended in another state."}, "notes": ["A learned potential took the relaxation's first steps, and DFT finished it. No distortion of lower symmetry was looked for, except any that an order of spins or orbitals brings, so the crystal may be unstable against one.", "The values with spin–orbit coupling rest on a further run, with no atom moved. All the others leave it out.", "The hull is built from a list of measured and predicted phases of these elements, in the same method. Most of those were relaxed by a learned potential and then loosely by DFT, which in a few left the potential's cell as it was.", "In our tests the cohesive energies of 22 transition metals missed by 0.4 eV per atom on average, and a compound carries its elements' errors in proportion.", "The states at the Fermi level are averaged over about 0.1 eV.", "A label such as Y1 counts that element's sites, in the structure's order.", "Our list of phases has no other structure of this formula, so none was compared.", "r²SCAN puts the magnetic metals Cr, Fe and Co too low in energy beside many of their compounds, so one that has been made can seem unstable, most of all where that element is among its competing phases. In our tests, the formation energies of CoSb, Co₂P, Zr₂Co, HfCo₂, FeGe, FeSi and Cr₃Si lay about 0.1 to 0.2 eV per atom above measured ones, but those of Pt's alloys with Cr or Fe (CrPt₃, FePt, FePt₃ and Fe₃Pt) lay about as far below."], "structure": {"cell": {"a": 10.877, "b": 3.883, "c": 6.954, "beta": 128.02}, "sites": [["Y", "2a", 0, 0, 0], ["Y", "2a", 0.1362, 0, 0.5947], ["W", "2a", 0.369, 0, 0.2088], ["Co", "2a", 0.7722, 0, 0.3838], ["Si", "2a", 0.4068, 0, 0.597], ["Si", "2a", 0.7011, 0, 0.9799], ["C", "2a", 0.577, 0, 0.3041]], "relaxed_in": "r²SCAN", "before_relaxation": {"source": "a calculated one from the Open Quantum Materials Database", "space_group": "Cm", "cell": {"a": 10.927, "b": 3.902, "c": 6.976, "beta": 127.83}, "sites": [["Y", "2a", 0, 0, 0], ["Y", "2a", 0.1368, 0, 0.5948], ["W", "2a", 0.3686, 0, 0.2097], ["Co", "2a", 0.7736, 0, 0.3874], ["Si", "2a", 0.4094, 0, 0.6026], ["Si", "2a", 0.7007, 0, 0.9775], ["C", "2a", 0.5769, 0, 0.3037]]}}, "values": {"formation_energy_eV_per_atom": -0.583, "energy_above_hull_meV_per_atom": 75, "cohesive_energy_eV_per_atom": 6.0, "band_gap_eV": 0.0, "states_at_fermi_level_per_eV_per_atom": 0.59, "unenhanced_sommerfeld_coefficient_mJ_per_K2_per_mol_of_atoms": 1.39, "density_g_per_cm3": 7.02, "volume_Å3_per_atom": 16.53, "magnetic_order": "none", "formation_energy_with_spin_orbit_eV_per_atom": -0.578, "band_gap_with_spin_orbit_eV": 0.0, "states_at_fermi_level_with_spin_orbit_per_eV_per_atom": 0.58, "dimensions_of_bonding": 3, "is_polar": true, "nearest_neighbours_Å": {"Co–C": 1.83, "W–C": 1.93, "Co–Si": 2.33, "Y–C": 2.58}, "neighbours": {"Y1 and Y2": "2 C at 2.58 to 2.60 Å (97 to 98° apart), 5 Si at 2.93 to 3.17 Å, 3 Co at 3.15 to 3.38 Å, 3 W at 3.13 to 3.37 Å and 3 Y at 3.43 to 3.69 Å [more Si from 3.77 Å]", "W": "1 C at 1.93 Å, 3 Si (2 at 2.46 and 1 at 2.47 Å), 2 Co at 2.82 Å and 6 Y at 3.13 to 3.37 Å", "Co": "1 C at 1.83 Å, 3 Si (2 at 2.33 and 1 at 2.41 Å), 2 W at 2.82 Å and 6 Y at 3.15 to 3.38 Å", "Si1": "2 Co at 2.33 Å, 1 W at 2.47 Å, 1 Si at 2.61 Å and 5 Y (1 at 2.93, 2 at 3.03 and 2 at 3.17 Å) [1 more Y at 3.77 Å]", "Si2": "1 Co at 2.41 Å, 2 W at 2.46 Å, 1 Si at 2.61 Å and 5 Y (2 at 2.99, 2 at 3.02 and 1 at 3.17 Å)", "C": "1 Co at 1.83 Å, 1 W at 1.93 Å (Co–C–W 178°) and 4 Y (2 at 2.58 and 2 at 2.60 Å) [CCoWY₄ octahedron, uneven bonds, angles 83 to 98°]"}, "shortest_distances_of_other_pairs_Å": {"W–W": 3.88, "Co–Co": 3.88}, "lowest_mixture_of_other_formulas": [{"formula": "YCo2Si2", "space_group": "I4/mmm", "share_of_atoms": 0.357, "formation_energy_eV_per_atom": -0.76, "structure_is_from": "the Materials Project"}, {"formula": "Y2W2C3", "space_group": "C2/m", "share_of_atoms": 0.25, "formation_energy_eV_per_atom": -0.426, "structure_is_from": "OQMD"}, {"formula": "Y2W2Si2C", "space_group": "C2/m", "share_of_atoms": 0.25, "formation_energy_eV_per_atom": -0.608, "structure_is_from": "Alexandria"}, {"formula": "YSi", "space_group": "Cmcm", "share_of_atoms": 0.143, "formation_energy_eV_per_atom": -0.9, "structure_is_from": "the Materials Project"}], "energy_above_that_mixture_meV_per_atom": 75}, "notes_on_the_results": {"notes": ["The formation energy is relative to hcp Y (ferromagnetic in r²SCAN, unlike the real metal; the moments lower that metal by about 40 meV per Y atom), bcc W, ferromagnetic fcc Co (lower in r²SCAN than its usual form), diamond Si and graphite.", "No lower state came from starting with parallel or opposed spins."]}, "run_times": {"relaxation_and_ground_state": ["The learned potential PET-OMat, first guess at the structure, which DFT may not use (7 atoms): 10 s on 4 vCPUs (AMD EPYC).", "r²SCAN single point, 9 runs (7 atoms): from 14 s (300 k-points, light settings) to 42 s (756 k-points) on 4 vCPUs (Intel Xeon), summing to 3.6 min.", "r²SCAN single point, 5 runs (14 atoms, spin-polarised, light settings): from 21 s (150 k-points) to 50 s (144 k-points) on 16 vCPUs (Intel Xeon), summing to 2.7 min.", "r²SCAN relaxation (7 atoms, 360 k-points, 6 steps): 23 s on 16 vCPUs (Intel Xeon).", "r²SCAN single point with band energies (7 atoms, 400 k-points, bands at 482 k-points): 19 s on 16 vCPUs (Intel Xeon).", "r²SCAN single point with density of states (7 atoms, 240 k-points, 1,920-point k-mesh for the density of states): 15 s on 16 vCPUs (Intel Xeon).", "r²SCAN+SOC single point with density of states (7 atoms, 240 k-points, 1,920-point k-mesh for the density of states): 43 s on 16 vCPUs (Intel Xeon).", "Together these used 85 vCPU-minutes."]}}